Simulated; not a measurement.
{"formula": "MgS", "space_group": "F-43m", "property": "point defect", "of": {"defect": "Mn on Mg's site"}, "method": {"name": "HSE06 supercell at one k-point, with the atoms held where r²SCAN left them after a search in PBEsol, and corrected for its size", "program": "VASP 6.6.1, with our DFT code for the band gap and the permittivities, and pydefect 0.10.1 for the correction", "known_error": "Twelve levels of V to Ni in five semiconductors, none an oxide or halide, lay 0.2 eV too near the valence band on average and up to 0.75."}, "notes": ["VASP then ran HSE06 on four of the defect's structures and on the perfect cell, with the atoms held. Those are the states that were stable in r²SCAN or might become so, with any other spin that lay lowest in PBEsol but that neither of the two could hold, and the hybrid hasn't tested any other charge. The valence-band top is the perfect cell's highest level, moved by r²SCAN's step from its k-point to the true top, and the gap of 4.5 eV is HSE06's by our DFT code.", "Where Mn has a partly filled d or f shell, its levels are less sure, since its structures and spins come from semilocal functionals, and a hybrid too can misplace such a shell.", "Only the nearest neighbours are listed, so longer bonds may be left out.", "The remaining notes are on the crystal's structure and ground state.", "The gap in r²SCAN is typically 20 to 30% too narrow, by our tests."], "caution": "Some of these results are doubtful; see the notes after them.", "values": {"host_band_gap_eV": 4.53, "stable_charges": [1, 0], "transition_levels": [{"charges": "+1/0", "above_valence_band_eV": 0.32, "below_conduction_band_eV": 4.21}]}, "structure": {"cell": {"a": 5.663}, "sites": [["Mg", "4a", 0, 0, 0], ["S", "4c", 0.25, 0.25, 0.25]], "relaxed_in": "r²SCAN", "starting_structure": "a calculated one from the Open Quantum Materials Database"}, "ground_state": {"method": "r²SCAN", "program": "our DFT code", "energy_above_hull_meV_per_atom": 31, "magnetic_order": "none"}, "notes_on_the_results": {"notes": ["Charges from +3 to −3 were calculated, in a supercell of 54 atoms whose images lie 12.0 Å apart. There, at one mean-value k-point, away from Γ, VASP relaxed 36 defect structures with PBEsol, and then, with r²SCAN, the best at each charge that the defect held. A relaxation stops, often at its first step in the second functional, once it is predicted to gain under 4 meV more in the first or 8 meV in the second, and that gain is counted. One that runs out of steps may have up to 50 meV left. The size correction (after Kumagai and Oba) uses a static permittivity of 6.2.", "As the Fermi level rises through the gap, the defect's charge goes from +1 to 0. (+1/0) lies 0.32 eV above the valence-band top and 4.21 eV below the conduction-band bottom. No negative state was found to be stable in the gap.", "Counting from the valence-band top, the study from r²SCAN's energies, in the same gap, has (+1/0) at 0.72 eV.", "At a charge of +1, with four unpaired electrons and 93% of the atoms' spin on one Mn, it has 4 S at 2.34 to 2.37 Å, where Mg had 4 S at 2.45 Å. At a charge of 0, with five unpaired electrons and 98% of the atoms' spin on one Mn, it has 4 S at 2.45 Å, where Mg had 4 S at 2.45 Å.", "HSE06 often makes so wide a gap too narrow, by a few tenths of an eV or, in the widest, by over 2 eV, so levels may lie further from one edge or both than is given, and one just inside the true gap may be missed.", "The remaining notes are on the crystal's structure and ground state.", "The crystal lies 31 meV per atom above another structure of this formula, a measured one (COD 9008672) in space group Fm-3m."]}, "run_times": {"this_property": ["Our DFT code, r²SCAN single point (2 atoms, 6×6×6 k-mesh): 3 s on 4 vCPUs (Intel Xeon Platinum 8488C).", "Our DFT code, HSE06 single point with band energies (2 atoms, 5×5×5 k-mesh, bands at 2 k-points): 6 s on 16 vCPUs (AMD EPYC).", "Our DFT code, r²SCAN single point with band energies (2 atoms, 7×7×7 k-mesh, bands at 4 k-points): 3 s on 4 vCPUs (AMD EPYC 9R45).", "Our DFT code, r²SCAN DFPT Γ-point phonons, permittivity and Born charges with their ground state (2 atoms, 6×6×6 k-mesh, further k-points of its own for the field's response): 6 s on 4 vCPUs (Intel Xeon 6975P-C).", "pydefect, finite-size charge corrections, 41 runs: 2 to 3 s each on 4 vCPUs (AMD EPYC), summing to 86 s.", "Its runs, timed or not, include those on the perfect crystal, and the semilocal search for the defect's structures."]}}